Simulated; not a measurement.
{"formula": "Pd2MnIn", "space_group": "Pmmm", "property": "magnetic ground state among collinear orders", "method": {"name": "r²SCAN", "program": "dft", "known_error": "On metals of V to Ni other than oxides and halides in our tests, it told rightly whether a magnet has a net moment or is an antiferromagnet in 82 of 96, made strong magnets' net moments 14% too large on average, and gave moments to 13 of 22 that have no magnetic order. Its competing phases and elements may have used any of our builds. Put on one zero, their energies agreed within 0.13 meV per atom in nine of ten, but about one magnetic run in fifty ended in another state."}, "notes": ["The moments are spins alone, and a site's is that within a sphere whose radius is about 0.4 of its atom's shortest bond.", "Plain r²SCAN's moments in the antiferromagnetic metals that we tested were about right where the measured ones are large, but 1 to 2 μB too high where those are about 2 μB or less. Plain r²SCAN also gives moments, small or large, to many metals that have no magnetic order."], "caution": "Some of these results are doubtful; see the notes after them.", "structure": {"cell": {"a": 3.01, "b": 3.481, "c": 6.173}, "sites": [["Pd", "2q", 0, 0, 0.2369], ["Mn", "1f", 0.5, 0.5, 0], ["In", "1h", 0.5, 0.5, 0.5]], "relaxed_in": "r²SCAN", "starting_structure": "a calculated one from the Alexandria database"}, "values": {"magnetic_order": "antiferromagnetic", "kind_of_order_is_decided_in_this_method": true, "net_moment_μB_per_formula_unit": 0.0, "site_moments_μB": {"Mn": [4.19, -4.19]}, "list_of_orders": [{"order": "parallel spins", "energy_meV_per_magnetic_atom": 0}, {"order": "the ground state's order (spins opposed in half of the Mn–Mn pairs at 3.22 Å, all at 4.55 Å and all at 6.27 Å)", "energy_meV_per_magnetic_atom": 3.9}, {"order": "spins opposed in none of the Mn–Mn pairs at 3.22 Å, none at 4.55 Å and all at 6.27 Å", "energy_meV_per_magnetic_atom": 6.0}, {"order": "spins opposed in half of the Mn–Mn pairs at 3.22 Å, all at 4.55 Å and none at 6.27 Å", "energy_meV_per_magnetic_atom": 13.1}, {"order": "spins opposed in all of the Mn–Mn pairs at 3.22 Å, none at 4.55 Å and none at 6.27 Å", "energy_meV_per_magnetic_atom": 25}]}, "ground_state": {"method": "r²SCAN", "program": "dft", "energy_above_hull_meV_per_atom": 26}, "notes_on_the_results": {"notes": ["By their coarse meshes of k-points, the list's energies can be several meV off.", "The crystal's relaxation began in space group P4/mmm with 4 atoms in the primitive cell, and didn't keep that symmetry.", "The crystal lies 26 meV per atom above another structure of this formula, one from the Materials Project in space group Fm-3m.", "Spins are opposed in all of the Mn–Mn pairs at 3.01 Å and in none at 3.48 Å. The spins form alternating (101) layers, 2.7 Å apart.", "This is the lowest state found from seven collinear starts. The list's distances and energies, per Mn, are from rougher runs with fewer k-points, on the structure relaxed from parallel spins. With the two compared states relaxed and with the full k-points, this state lies 45 meV per Mn below parallel spins. The list leaves out further states, from +28 up.", "This order ends lower than in the list, after a relaxation that strains the crystal by up to 7.9%."]}}